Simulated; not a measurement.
{"formula": "YAuS2", "space_group": "C2/c", "property": "refractive index and optical absorption", "method": {"name": "r²SCAN+rVV10 by independent particles, moved to HSE06's gap, without excitons, local fields, phonons or spin–orbit coupling", "program": "dft", "known_error": "In our tests on 54 crystals with direct gaps over 1.2 eV, it missed the refractive index measured below the gap by 3% on average, while Abbe numbers were about a quarter too high, and absorption near the edge was often only half the measured."}, "notes": ["If p, d or f levels of Au form a band edge, spin–orbit coupling mixes them, which can brighten a weak or forbidden transition, though not one that parity forbids, and can shrink the spread between polarisations.", "The onsets share the error of HSE06's gap. In our tests on 150 semiconductors to which it gave 1 to 4 eV, HSE06 missed the measured gap by 0.3 eV on average, and was up to about 1 eV too narrow in ionic ones.", "Coordinates of k are in the reciprocal axes of the conventional cell.", "The remaining notes are on the crystal's structure and ground state.", "The gap in r²SCAN+rVV10 is typically 20 to 30% too narrow, by our tests.", "With spin–orbit coupling a gap in r²SCAN+rVV10 is usually too narrow, so it needn't be nearer the real one than the gap without."], "caution": "Some of these results are doubtful; see the notes after them.", "structure": {"cell": {"a": 13.744, "b": 4.064, "c": 7.145, "beta": 101.89}, "sites": [["Y", "4c", 0.25, 0.25, 0], ["Au", "4a", 0, 0, 0], ["S", "8f", 0.1473, 0.2532, 0.6308]], "relaxed_in": "r²SCAN+rVV10", "starting_structure": "a calculated one from the Alexandria database"}, "values": {"refractive_index_at_long_wavelengths": 2.52, "electronic_permittivity": 6.34, "refractive_index_at_589_nm": 2.72, "refractive_index_at_589_nm_by_polarisation": {"at 15° from c": 2.56, "along b": 2.62, "at 27° from a": 2.96}, "birefringence_at_long_wavelengths": 0.301, "birefringence_at_589_nm": 0.403, "abbe_number": null, "onset_of_direct_absorption_at_1_per_μm_eV": 2.66, "onset_above_band_gap_eV": 0.36, "onset_of_direct_absorption_at_10_per_μm_eV": 3.03, "direct_absorption_at_589_nm_per_μm": 0, "efficiency_of_an_ideal_solar_cell_0.5_μm_thick_by_direct_absorption_percent": 8.1}, "ground_state": {"method": "r²SCAN+rVV10", "program": "dft", "energy_above_hull_meV_per_atom": 65, "magnetic_order": "none"}, "notes_on_the_results": {"notes": ["Every transition is moved up by 0.60 eV, which makes the least direct gap 2.55 eV, as in HSE06. The band gap in HSE06 is 2.30 eV, and without phonons nothing is absorbed between the two.", "The transition across r²SCAN+rVV10's least direct gap, at the zone-boundary point k = (1, 0, 0), is weak: its Kane energy 2|p|²/m is 0.14 eV, as a mean over polarisations. The first transition at that point whose mean Kane energy is 1 eV or more lies 0.34 eV higher.", "Some polarisation reaches 1 per μm at 2.65 eV, and at 2.89 eV all of them do, a spread of 0.25 eV. The first polarisation lies at 34° from a and the last at 16° from c, 84° apart.", "Up to 10 eV, the mean ε₂, smoothed by 0.1 eV, has a peak of 8.5 at 5.7 eV.", "The mean index rises by 0.2379 from 656 to 486 nm, for an Abbe number of 7.2, which doesn't count, since the crystal absorbs at or near those wavelengths.", "Sunlight (AM1.5G) offers 9.0 mA/cm² above the band gap of 2.30 eV, of which a film 500 nm thick on a mirror, with no reflection at its front, absorbs 4.4 by direct transitions. With only the radiative loss of a perfect absorber with that gap, a film's efficiency would be 8.1%.", "Spin–orbit coupling, which is left out, narrows the least direct gap by 0.11 eV, and may move the onsets by as much.", "The remaining notes are on the crystal's structure and ground state.", "Another structure of this formula, one built by analogy with a form of YCuS₂, in space group Pnma, lies 24 meV per atom below the crystal."]}, "run_times": {"this_property": ["HSE06 single point with band energies (8 atoms, 64 k-points, bands at 4 k-points): 20 s on 16 vCPUs (Intel Xeon).", "r²SCAN+rVV10 single point with independent-particle optics (8 atoms, 96 k-points, 48-point k-mesh for the optics, 89 bands, k·p interpolation between the k-points): 62 s on 4 vCPUs (Intel Xeon).", "r²SCAN+rVV10 single point with independent-particle optics (8 atoms, 96 k-points, 1 k-point for the optics, 25 empty bands): 28 s on 4 vCPUs (Intel Xeon).", "Together these used 11 vCPU-minutes."]}}